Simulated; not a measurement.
{"formula": "CaTaRu2", "space_group": "P4/mmm", "property": "Mössbauer parameters", "of": {"nucleus": "99Ru"}, "method": {"name": "r²SCAN", "program": "dft", "known_error": "In our tests its isomer shifts missed 11 measured ones by 0.06 mm/s on average, of a range of 1.9."}, "notes": ["The parameters are for atoms at rest. Velocities are for the γ ray of 89.4 keV. The coupling is eQVzz, for the excited level's tabulated quadrupole moment Q of +231 mb (Stone, IAEA, INDC(NDS)-0833, 2021).", "The isomer shift is against Ru metal, from the density at the nucleus by a straight line that is fitted to the measured shifts of 11 sites. Four of those are complex ions, which we calculated in salts of our own choice. We haven't compared this nucleus's calculated couplings with measured ones.", "Spin–orbit coupling is left out, which can move the gradients at and beside Ta. In our tests it moved some heavy elements' by next to nothing, and Bi's in Bi₂Se₃ by over half."], "values": {"sites": {"Ru": {"isomer_shift_mm_per_s": -0.12, "quadrupole_coupling_mm_per_s": 0.21, "Vzz_1e21_V_per_m2": 2.69, "asymmetry": 0, "Vzz_axis": "along c (towards a neighbouring Ru)"}}}, "structure": {"cell": {"a": 3.186, "c": 6.901}, "sites": [["Ca", "1a", 0, 0, 0], ["Ta", "1b", 0, 0, 0.5], ["Ru", "2h", 0.5, 0.5, 0.2898]], "relaxed_in": "r²SCAN", "starting_structure": "a calculated one from the Alexandria database"}, "ground_state": {"method": "r²SCAN", "program": "dft", "energy_above_hull_meV_per_atom": 56, "magnetic_order": "none"}, "notes_on_the_results": {"notes": ["By Löwdin's projections, Ru's d orbitals hold 7.48 electrons, and dxy + dx²−y² − (dxz + dyz)/2 − dz² is −0.03, with z along the axis of Vzz. These counts move charge from anions to cations, so they compare only between sites with like neighbours, and to about 0.03 electron. A positive imbalance makes Vzz more positive, but uneven p orbitals, which aren't counted, often outweigh it."]}, "run_times": {"this_property": ["r²SCAN single point with electric field gradients (4 atoms, 13,750 k-points): 11 s on 16 vCPUs (AMD EPYC).", "r²SCAN single point with electric field gradients (4 atoms, 5,408 k-points): 19 s on 4 vCPUs (AMD EPYC).", "r²SCAN single point (4 atoms, 3,072 k-points): 22 s on 4 vCPUs (AMD EPYC).", "Together these used 5.7 vCPU-minutes."]}}